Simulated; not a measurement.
{"material": "amorphous Ge₂₈Se₆₂S₁₀", "nominal_atomic_percent": {"Ge": 28.0, "S": 10.0, "Se": 62.0}, "how_its_cells_were_made": "A learned potential (a NEP) cooled 6 melts of about 100 atoms (starting temperature 1200 K) at 0.7 K/ps, under 0.3 GPa, and another, PET-MAD, annealed them. VASP, in r²SCAN+rVV10 without spin, then relaxed each glass's atoms and volume at 0 K. The melts were cooled under a load, which was chosen to bring six trial glasses near their measured densities. So fast a quench leaves more disorder than a real glass has, and the composition may really crystallise or unmix.", "cell": "Number 1 of 6. One cell's values scatter about the glass's.", "atoms_in_the_cell": {"Ge": 28, "S": 10, "Se": 62}, "structure": {"method": "A learned potential's quench, last relaxed in r²SCAN+rVV10 by our DFT code.", "cubic_cell_side_angstrom": 14.675, "positions_angstrom": {"Ge": [[2.73, 12.21, 3.75], [11.85, 2.51, 0.59], [0.14, 10.68, 4.03], [11.57, 8.58, 4.19], [1.31, 5.2, 6.54], [6.41, 8.86, 11.35], [11.51, 14.52, 5.66], [9.79, 7.66, 7.52], [4.71, 4.64, 5.74], [13.8, 14.08, 8.23], [2.2, 4.37, 12.52], [6.52, 6.15, 9.26], [11.7, 3.59, 12.0], [6.27, 14.2, 11.11], [1.0, 11.18, 12.87], [11.38, 1.63, 3.36], [4.22, 4.58, 0.53], [5.89, 14.21, 4.33], [9.45, 10.49, 12.69], [0.16, 7.14, 4.71], [6.11, 3.18, 2.99], [10.69, 9.66, 0.55], [6.66, 13.3, 8.12], [0.06, 4.23, 9.9], [6.05, 10.58, 4.0], [12.7, 11.65, 13.25], [5.91, 6.8, 3.32], [4.06, 10.87, 13.18]], "S": [[5.73, 2.96, 0.81], [12.63, 6.78, 4.94], [4.13, 3.43, 3.94], [10.8, 14.14, 3.58], [1.15, 7.44, 6.71], [8.71, 10.69, 0.14], [10.11, 2.83, 1.99], [4.31, 4.93, 13.0], [3.13, 4.16, 7.24], [0.89, 5.06, 4.35]], "Se": [[7.43, 6.72, 11.37], [13.45, 1.81, 2.19], [2.6, 14.31, 9.17], [0.69, 12.4, 2.52], [5.79, 10.39, 6.37], [4.02, 10.42, 2.84], [8.03, 10.51, 10.83], [3.68, 14.36, 3.41], [0.85, 1.02, 8.45], [10.37, 13.63, 7.52], [2.82, 0.01, 11.47], [4.97, 12.9, 14.08], [1.97, 4.02, 1.11], [13.46, 2.46, 10.87], [7.51, 5.04, 3.55], [4.54, 6.95, 5.24], [10.64, 8.98, 9.31], [2.33, 10.74, 0.11], [5.42, 8.97, 13.47], [11.69, 0.4, 8.86], [10.96, 7.84, 2.02], [9.81, 4.57, 9.06], [4.97, 9.19, 9.5], [1.71, 11.3, 5.75], [10.79, 8.57, 13.11], [6.72, 3.76, 6.7], [13.86, 9.71, 12.52], [10.84, 12.27, 11.94], [11.45, 0.68, 13.81], [12.49, 10.74, 4.54], [7.09, 13.31, 13.16], [5.13, 12.56, 9.8], [10.61, 5.45, 11.08], [11.42, 2.22, 5.64], [14.44, 13.24, 13.04], [12.26, 11.4, 0.9], [14.49, 6.45, 10.68], [0.7, 6.2, 12.86], [14.23, 12.08, 9.43], [10.05, 1.93, 12.41], [11.08, 5.65, 7.41], [12.4, 4.46, 14.1], [1.61, 2.58, 13.96], [4.69, 6.76, 1.3], [5.19, 14.38, 6.6], [7.32, 12.51, 3.48], [7.38, 1.27, 3.6], [8.01, 0.0, 9.54], [13.4, 10.74, 7.58], [9.59, 8.84, 5.44], [7.15, 8.79, 2.85], [12.88, 8.71, 8.55], [13.73, 13.72, 5.87], [6.19, 3.79, 8.98], [4.27, 6.97, 9.26], [4.76, 1.32, 11.57], [2.66, 10.9, 11.24], [2.34, 3.71, 10.29], [0.69, 8.61, 2.97], [7.75, 11.4, 7.15], [7.46, 7.28, 7.41], [14.19, 4.1, 7.61]]}}, "density": {"method": "The volume that VASP's r²SCAN+rVV10 gave after the learned potential's quench.", "known_error": "It was about 4% under the measured density in 32 chalcogenide glasses and films.", "g_per_cm3": 3.81}, "thermal_conductivity": {"method": "Calculated by the harmonic theory of Allen and Feldman, in r²SCAN+rVV10 without spin, by our plane-wave PAW DFT code. That relaxed the cell's atoms again at its volume, to 0.003 eV/Å, and found its force constants by perturbation theory, at 300 eV and Γ. They were interpolated to 4×4×4 wavevectors, with the long-ranged forces of the Born charges. A mode's diffusivity sums its couplings to the others by the heat flux, and we gave that sum's delta function a Gaussian's standard deviation of 0.43 meV, which is four spacings of the lower half of the modes. The modes have Bose–Einstein statistics, and the structure is frozen at every temperature. Anharmonicity, the long free paths of sound waves, any electrons' heat and a film's interfaces are left out.", "known_error": "It usually reads low, and it failed its check on changes. For about 35 chalcogenide glasses and films at room temperature, it gave a median of about 0.75 of the measured value, and 0.6 to 1.15 for eight in ten. Most bulk selenides read about 0.7, as did Ge₂Sb₂Te₅, the best-measured film, while one laboratory's films and two Te-rich glasses mostly read high. It followed the changes among bulk Ge–Ga–Se glasses, but among like tellurides it did worse than assuming none. Other temperatures are unchecked, and many such glasses soften or crystallise below 600 K.", "at_300_k_w_per_m_k": 0.129, "along_x_y_and_z_at_300_k_w_per_m_k": [0.132, 0.102, 0.152], "by_temperature_w_per_m_k": {"100 K": 0.113, "150 K": 0.121, "200 K": 0.125, "250 K": 0.127, "300 K": 0.129, "400 K": 0.13, "500 K": 0.131, "600 K": 0.131}}, "dielectric_response": {"method": "Perturbation theory in r²SCAN+rVV10 by our DFT code, on one shifted k-point, with the ions' part from the harmonic modes at Γ. One soft mode can dominate that part in a cell.", "known_error": "These weren't checked against measurements, and defect levels in a quenched cell's gap can inflate them. In 99 chalcogenide cells the electronic constant was a median 6% above that of a method in VASP, and the static one 9%.", "electronic_dielectric_constant": 5.37, "static_dielectric_constant": 6.88, "mean_born_charges_e": {"Ge": 2.34, "S": -1.45, "Se": -0.82}}, "run_times": ["r²SCAN+rVV10 relaxation, perturbation theory with a field and Allen–Feldman sums in our DFT code (100 atoms): 992 s on 16 vCPUs (AMD EPYC)."]}